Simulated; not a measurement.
{"formula": "KGeO(PO4)", "space_group": "Pna2_1", "property": "point defect", "of": {"defect": "Ga on Ge's site", "site": ["Ge", "4a", 0.1294, 0.498, 0.5641]}, "method": {"name": "HSE06 supercell at one k-point, with the atoms held where r²SCAN left them after a search in PBEsol, and corrected for its size", "program": "VASP 6.6.1, with our DFT code for the band gap and the permittivities, and pydefect 0.10.1 for the correction"}, "notes": ["This Ga has no valence electron left to give once the defect's charge is −1, so at +1 the further holes are on the host's atoms. Only the nearest neighbours are listed, so longer bonds may be left out.", "The remaining notes are on the crystal's structure and ground state.", "The gap in r²SCAN is typically 20 to 30% too narrow, by our tests."], "caution": "Some of these results are doubtful; see the notes after them.", "structure": {"cell": {"a": 12.619, "b": 6.305, "c": 10.069}, "sites": [["K", "4a", 0.1087, 0.1889, 0], ["K", "4a", 0.1192, 0.779, 0.253], ["Ge", "4a", 0.1294, 0.498, 0.5641], ["Ge", "4a", 0.2489, 0.754, 0.8131], ["P", "4a", 0.0024, 0.6668, 0.8144], ["P", "4a", 0.1799, 0.0037, 0.5623], ["O", "4a", 0.0141, 0.4831, 0.4336], ["O", "4a", 0.0172, 0.5262, 0.6899], ["O", "4a", 0.0986, 0.812, 0.837], ["O", "4a", 0.0957, 0.1933, 0.2912], ["O", "4a", 0.1098, 0.1961, 0.5934], ["O", "4a", 0.109, 0.8115, 0.5323], ["O", "4a", 0.2235, 0.4668, 0.4302], ["O", "4a", 0.2298, 0.5465, 0.6881], ["O", "4a", 0.243, 0.46, 0.1773], ["O", "4a", 0.2456, 0.5413, 0.9432]], "relaxed_in": "r²SCAN", "starting_structure": "a measured one from the Crystallography Open Database"}, "values": {"host_band_gap_eV": 5.64, "stable_charges": [1, -1], "transition_levels": [{"charges": "+1/-1", "above_valence_band_eV": 1.35, "below_conduction_band_eV": 4.29}]}, "ground_state": {"method": "r²SCAN", "program": "our DFT code", "energy_above_hull_meV_per_atom": 0, "magnetic_order": "none"}, "notes_on_the_results": {"notes": ["Charges from +3 to −1 were calculated, in a supercell of 128 atoms whose images lie 11.9 Å apart. There, at one mean-value k-point, away from Γ, VASP relaxed 16 defect structures with PBEsol, and then, with r²SCAN, the best at each charge that the defect held. A relaxation stops, often at its first step in the second functional, once it is predicted to gain under 4 meV more in the first or 8 meV in the second, and that gain is counted. One that runs out of steps may have up to 50 meV left. The size correction (after Kumagai and Oba) uses a static permittivity of 7.8 to 8.9 by axis. Of two sites it is on the one that is lowest at a charge of −1, by 0.09 eV in PBEsol. Its other charges were started only there, and on another site its levels may differ.", "VASP then ran HSE06 on three of the defect's structures and on the perfect cell, with the atoms held. Those are the states that were stable in r²SCAN or might become so, and the hybrid hasn't tested any other charge. The valence-band top is the perfect cell's highest level, moved by r²SCAN's step from its k-point to the true top, and the gap of 5.6 eV is HSE06's by our DFT code.", "As the Fermi level rises through the gap, the defect's charge goes from +1 to −1. (+1/−1) lies 1.35 eV above the valence-band top and 4.29 eV below the conduction-band bottom. It takes more than one electron at once (negative U), and there the charge 0 lies 0.12 eV higher.", "Counting from the valence-band top, the study from r²SCAN's energies, in the same gap, has (+1/0) at 1.03 eV; (0/−1) at 1.50 eV.", "At a charge of −1, it has 6 O at 1.88 to 2.10 Å, where Ge had 6 O at 1.80 to 2.02 Å. At a charge of +1, it has 6 O at 1.86 to 2.12 Å, where Ge had 6 O at 1.80 to 2.02 Å, and lies 0.4 Å off the site, and one O atom has moved 1.4 Å off its site, and two O have formed a bond of 1.51 Å.", "At a charge of +1, HSE06 leaves a force of 0.7 eV/Å, net of any in the perfect cell, on an atom, so that state might gain up to some tenths of an eV by relaxing.", "HSE06 often makes so wide a gap too narrow, by a few tenths of an eV or, in the widest, by over 2 eV, so levels may lie further from one edge or both than is given, and one just inside the true gap may be missed."], "on_the_method": {"known_error": "Only two deep acceptors' levels were checked, which were 0.06 and 0.13 eV deeper than measured."}}, "run_times": {"this_property": ["Our DFT code, r²SCAN single point (64 atoms, 12 k-points): 59 s on 4 vCPUs (Intel Xeon).", "Our DFT code, HSE06 single point (64 atoms, 12 k-points): 2.4 min on 32 vCPUs (AMD EPYC).", "Our DFT code, r²SCAN single point with band energies (64 atoms, 45 k-points, bands at 4 k-points): 45 s on 16 vCPUs (Intel Xeon).", "Our DFT code, r²SCAN DFPT Γ-point phonons, permittivity and Born charges with their ground state (64 atoms, 12 k-points, further k-points of its own for the field's response): 5.9 min on 16 vCPUs (Intel Xeon).", "pydefect, finite-size charge corrections, 17 runs: 2 to 4 s each on 4 vCPUs (AMD EPYC), summing to 40 s.", "Its runs, timed or not, include those on the perfect crystal, and the semilocal search for the defect's structures."]}}